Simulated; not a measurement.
{"formula": "Mg2Pt3Al", "space_group": "P-3m1", "property": "orbital make-up of the electronic states", "method": {"name": "r²SCAN, with Löwdin's projections of the states", "program": "our DFT code", "known_error": "In our tests on 61 crystals, our DFT code and VASP agreed within 0.05 eV on a centre and 1 point on a share nine times in ten, but another choice of orbitals often changes a share by 10 to 60% of itself, and typically moves a centre by 0.1 eV, or by 0.3 for an early metal's d and 0.7 for a metal's p."}, "notes": ["Our DFT code projects the states on free atoms' orbitals, made orthogonal by Löwdin's method, and our own script averages over energy, so counts and shares are approximate.", "A shell's centre is the mean energy of the middle 80% of its filled states, over all its element's atoms, and its marks are the means around their 10% and 90% points. Its count includes its share of the bonds, so a formally empty shell has one too.", "Energies are from the Fermi level, and states are counted down to −12 eV, or −17 for Al 3p. A shell may have gaps between its marks, so its centre is a mean and needn't be a level. Weight in a distant band can pull a mark far out, and the centre too.", "Densities of states are of both spins, and are converged to about 5%, except beside narrow peaks and in dips. Those at the Fermi level are averaged over about 0.1 eV, so beside a steep edge they take in its tail.", "The rest of the states lies in shells that aren't named, such as most elements' outer s, or in no orbital, as between the atoms. Most metals' empty p shells aren't projected on, so their neighbours' counts and shares take in part of that weight.", "These states are calculated without spin–orbit coupling, which would split Pt 5d."], "values": {"filled_shells": {"Pt 5d": {"electrons_per_atom": 9.3, "centre_eV": -3.75, "lower_mark_eV": -5.5, "upper_mark_eV": -2.1}, "Al 3p": {"electrons_per_atom": 2.6, "centre_eV": -4.45, "lower_mark_eV": -7.3, "upper_mark_eV": -0.9}}, "states_at_the_fermi_level_per_eV_per_atom": 0.37, "mean_states_per_eV_per_atom_in_ranges_from_the_fermi_level": {"−1.5 to 0 eV": 0.28, "−0.3 to 0 eV": 0.43, "0 to 0.3 eV": 0.35, "0 to 1.5 eV": 0.29}, "shares_at_the_fermi_level_percent": {"Pt 5d": 47, "Al 3p": 18, "the rest": 36}, "states_at_the_fermi_level_per_eV_per_atom_of_its_element": {"Pt 5d": 0.34, "Al 3p": 0.39}}, "structure": {"cell": {"a": 4.395, "c": 5.39}, "sites": [["Mg", "2d", "1/3", "2/3", 0.1597], ["Pt", "1a", 0, 0, 0], ["Pt", "2d", "1/3", "2/3", 0.652], ["Al", "1b", 0, 0, 0.5]], "relaxed_in": "r²SCAN", "starting_structure": "a calculated one from the Alexandria database"}, "ground_state": {"method": "r²SCAN", "program": "our DFT code", "energy_above_hull_meV_per_atom": 43, "magnetic_order": "none"}, "notes_on_the_results": {"notes": ["Within 1.5 eV of the Fermi level the density of states, per eV and atom and averaged over about 0.1 eV, is highest (0.56) at −0.35 eV. It stays above half of that from −0.47 to +0.78 eV. Within 1.5 eV of the Fermi level it is lowest (0.12) at −0.95 eV.", "The remaining notes are on the crystal's structure and ground state.", "The crystal lies 43 meV per atom above another structure of this formula, one from Alexandria in space group Cmmm."]}, "run_times": {"this_property": ["Our DFT code, r²SCAN single point with density of states (6 atoms, 567 k-points, 3,468-point k-mesh for the density of states): 48 s on 4 vCPUs (Intel Xeon)."]}}